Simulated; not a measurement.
{"material": "TiCu₂Al on InGaAs₂(110)", "family": "metallic compounds on III–V and II–VI semiconductors", "design": {"semiconductor": "InGaAs2", "face": "(110)", "contact": "TiCu2Al"}, "name": "TiCu₂Al on InGaAs₂(110)", "semiconductor": "InGaAs2", "semiconductor_face": "(110)", "contact": "TiCu2Al", "contact_structure": "relaxed from COD 1541231", "contact_space_group": "Fm-3m", "spin": "none, so any magnetic order is left out", "terminating_element": null, "segregated_element": null, "method": "Periodic cells of alternating semiconductor and contact, each with two interfaces and its own orientation of the contact, which takes the strain. The learned potential PET-MAD chose each cell's endings and arrangement. Our DFT code then relaxed all but the semiconductor's middle in r²SCAN (PAW, 480 eV). A barrier joins r²SCAN's Fermi level to the bulk's HSE06 band edges through the electrostatic potential in that middle, with spin–orbit coupling in the valence edge. It and the interface energy are means of the cell's two interfaces. The interface energy is against the bulk semiconductor and the strained contact, whose strain energy is the learned potential's, at the chemical potentials given, which are in the middle of any range that is left free, and against the pure element for any added atoms. That with no reservoir has each cell at the potentials that favour it least, of those that the two crystals allow with the difference between the two mixed elements held as given. A relaxation has settled once its forces are under 0.12 eV/Å and the next step promises under 0.03 eV, or once they are under 0.35 eV/Å and two steps have gained under 0.03 eV.", "check_against_measurements": {"summary": "This method failed its comparison with measurements on such contacts. Against 47 published barriers of cleanly laid contacts on III–V crystals, nearly all pure metals and two on an antimony-covered face, it was 0.30 eV off (root mean square), and 0.19 eV too low on average. The difference between two contacts on one crystal was 0.22 eV off, which is worse than the 0.17 eV of predicting none, though the difference between two semiconductors under one metal did beat that. These compounds, the ordered alloys and interface energies are unchecked. So these values are this method's, and aren't known to be a real contact's.", "properties": {}}, "notes": ["arsenic's chemical potential is against its layers as r²SCAN relaxed them, which lie much further apart than in grey arsenic", "every interface is clean and at 0 K; the search lets the outer 3 to 4 Å of each crystal mix, which for a reactive metal can take up most or all of the contact, as that may be only 11 Å thick", "the search is short and can miss the lowest arrangement, and the barriers have no image lowering or band bending", "the k-mesh is shifted to leave out the zone's centre, so states at a band's very edge aren't sampled; a negative barrier means that the Fermi level lies in the band, and its size is rough", "VASP supplied the band edges' small steps from the k-mesh to the true extrema, and the spin–orbit shift", "the two mixed elements' chemical potentials differ as the energies of formation of InAs and GaAs do, or as nearly as the contact allows", "InGaAs₂ is an ordered crystal, which stands for the alloy with equal parts"], "caution": "Some of these results are doubtful; see the notes after them.", "electron_barrier_eV": -0.35, "hole_barrier_eV": 0.87, "hse06_band_gap_eV": 0.52, "interface_energy_J_per_m2": 0.86, "interface_energy_with_no_reservoir_J_per_m2": 1.21, "values_are": "means over the cells", "cells_without_a_result": 0, "barrier_standard_error_eV": 0.11, "barrier_standard_error_is": "from the difference between a cell's two interfaces", "chemical_potentials_against_the_elements_eV": {"In": -0.36, "Ga": -0.49, "As": -0.36, "Ti": -0.46, "Cu": -0.23, "Al": -0.46}, "cells": [{"contact_face": "(110)", "contact_strains_percent": [-1.0, -1.8], "area_angstrom2": 49.2, "formula": "Al13As24Cu29Ga12In10Ti16", "electron_barrier_eV": -0.43, "hole_barrier_eV": 0.94, "interface_energy_J_per_m2": 0.72, "rough_electron_barriers_at_the_semiconductors_upper_and_lower_faces_from_the_field_in_its_middle_eV": [-0.15, -0.7], "k_mesh": [4, 4, 1], "largest_force_eV_per_angstrom": 0.086, "relaxation_settled": true, "thickest_mixed_layer_angstrom": 2.3, "contact_atoms": 58, "contact_atoms_over_3.6_angstrom_from_the_semiconductors": 38, "structure_from_the_learned_potential": {"lattice_angstrom": [[4.154, 5.92, 0.0], [-4.154, 5.92, 0.0], [-2.023, 2.812, 39.573]], "species": ["Cu", "Cu", "Cu", "Cu", "Al", "Ti", "Al", "Ti", "Ga", "Al", "Cu", "Ti", "Cu", "Ti", "Cu", "Cu", "As", "As", "Ti", "Ga", "As", "As", "In", "In", "Ga", "Ga", "As", "As", "As", "In", "As", "In", "Ga", "As", "Ga", "As", "As", "In", "As", "In", "Ga", "As", "Ga", "As", "As", "In", "As", "In", "Ga", "As", "Ga", "As", "As", "As", "In", "In", "Ga", "Ga", "As", "As", "Cu", "Ti", "As", "As", "Ti", "Cu", "Ti", "Cu", "Al", "Al", "Cu", "Cu", "Cu", "Cu", "Ti", "Al", "Cu", "Cu", "Al", "Ti", "Ti", "Ti", "Cu", "Cu", "Cu", "Cu", "Al", "Al", "Ti", "Ti", "Cu", "Cu", "Cu", "Cu", "Al", "Al", "Ti", "Ti", "Cu", "Cu", "Cu", "Cu", "Al", "Al"], "cartesian_positions_angstrom": [[0.018, 12.014, -15.836], [0.02, 6.144, -15.818], [0.016, 3.062, -15.784], [0.026, 8.932, -15.745], [-2.063, 7.547, -15.674], [2.106, 4.638, -15.663], [2.102, 7.541, -15.67], [-2.068, 4.648, -15.659], [0.017, 4.593, -13.79], [0.018, 10.401, -13.741], [-2.076, 9.082, -13.598], [0.024, 1.445, -13.597], [2.11, 9.076, -13.605], [0.011, 7.404, -13.482], [2.093, 5.66, -13.137], [-2.058, 5.644, -13.106], [-2.044, 7.643, -11.692], [2.074, 7.639, -11.697], [0.013, 3.278, -11.544], [0.017, 11.728, -11.452], [0.006, 4.704, -9.468], [0.009, 10.54, -9.322], [2.098, 8.946, -9.271], [-2.082, 8.952, -9.265], [0.003, 5.894, -7.256], [0.004, 11.875, -7.223], [2.063, 7.272, -7.294], [-2.054, 7.273, -7.292], [0.0, 10.478, -5.193], [-2.077, 8.88, -5.193], [0.0, 4.557, -5.193], [-2.077, 2.96, -5.193], [-4.154, 5.92, -3.116], [-2.077, 7.283, -3.116], [0.0, 5.92, -3.116], [2.077, 7.283, -3.116], [0.0, 10.478, -1.038], [-2.077, 8.88, -1.038], [0.0, 4.557, -1.038], [-2.077, 2.96, -1.038], [-4.154, 5.92, 1.038], [-2.077, 7.283, 1.038], [0.0, 5.92, 1.038], [2.077, 7.283, 1.038], [0.0, 10.478, 3.116], [-2.077, 8.88, 3.116], [0.0, 4.557, 3.116], [-2.077, 2.96, 3.116], [-4.154, 5.92, 5.193], [-2.077, 7.283, 5.193], [0.0, 5.92, 5.193], [2.077, 7.283, 5.193], [-0.007, 4.442, 7.184], [-0.0, 10.502, 7.285], [-2.022, 8.846, 7.291], [2.014, 8.822, 7.332], [0.077, 5.845, 9.115], [-0.019, 11.838, 9.37], [-2.032, 7.285, 9.424], [2.065, 7.367, 9.565], [-2.206, 8.876, 11.153], [0.101, 7.534, 11.204], [0.031, 4.519, 11.328], [-0.003, 10.276, 11.336], [-1.976, 4.384, 12.988], [0.099, 2.762, 13.128], [2.13, 4.478, 13.161], [0.096, 11.899, 13.225], [2.16, 7.404, 13.247], [-1.973, 7.397, 13.234], [0.082, 6.017, 13.284], [0.102, 8.824, 13.454], [-2.012, 5.833, 15.226], [2.119, 8.942, 15.301], [0.071, 1.489, 15.312], [0.068, 4.418, 15.315], [-1.995, 8.917, 15.313], [2.136, 5.899, 15.339], [0.055, 10.395, 15.388], [0.057, 7.377, 15.438], [2.141, 4.441, 17.458], [-2.007, 4.465, 17.439], [0.064, 2.948, 17.482], [0.07, 8.899, 17.525], [0.08, 5.909, 17.53], [0.053, 11.879, 17.506], [2.14, 7.42, 17.448], [-2.01, 7.398, 17.434], [0.066, 1.495, 19.62], [0.068, 7.409, 19.625], [2.142, 5.932, 19.552], [-2.008, 5.931, 19.556], [2.137, 8.898, 19.552], [-2.005, 8.885, 19.554], [0.067, 4.442, 19.622], [0.067, 10.381, 19.626], [2.146, 4.457, 21.675], [-2.009, 4.456, 21.676], [0.066, 2.953, 21.774], [0.072, 8.874, 21.775], [0.06, 5.951, 21.795], [0.076, 11.877, 21.804], [2.145, 7.394, 21.713], [-2.008, 7.413, 21.711]]}, "structure_relaxed_in_r2scan": {"lattice_angstrom": [[4.154, 5.92, 0.0], [-4.154, 5.92, 0.0], [-2.03, 2.835, 39.607]], "species": ["Cu", "Cu", "Cu", "Cu", "Al", "Ti", "Al", "Ti", "Ga", "Al", "Cu", "Ti", "Cu", "Ti", "Cu", "Cu", "As", "As", "Ti", "Ga", "As", "As", "In", "In", "Ga", "Ga", "As", "As", "As", "In", "As", "In", "Ga", "As", "Ga", "As", "As", "In", "As", "In", "Ga", "As", "Ga", "As", "As", "In", "As", "In", "Ga", "As", "Ga", "As", "As", "As", "In", "In", "Ga", "Ga", "As", "As", "Cu", "Ti", "As", "As", "Ti", "Cu", "Ti", "Cu", "Al", "Al", "Cu", "Cu", "Cu", "Cu", "Ti", "Al", "Cu", "Cu", "Al", "Ti", "Ti", "Ti", "Cu", "Cu", "Cu", "Cu", "Al", "Al", "Ti", "Ti", "Cu", "Cu", "Cu", "Cu", "Al", "Al", "Ti", "Ti", "Cu", "Cu", "Cu", "Cu", "Al", "Al"], "cartesian_positions_angstrom": [[0.019, 12.018, -15.802], [0.02, 6.123, -15.806], [0.015, 3.014, -15.782], [0.024, 8.908, -15.74], [-2.058, 7.524, -15.651], [2.108, 4.603, -15.676], [2.098, 7.52, -15.649], [-2.068, 4.61, -15.67], [0.02, 4.549, -13.783], [0.02, 10.392, -13.729], [-2.066, 9.094, -13.564], [0.023, 1.473, -13.518], [2.103, 9.088, -13.57], [0.013, 7.394, -13.419], [2.101, 5.702, -13.187], [-2.061, 5.687, -13.155], [-2.0, 7.659, -11.683], [2.033, 7.658, -11.691], [0.013, 3.276, -11.512], [0.018, 11.77, -11.422], [0.006, 4.737, -9.463], [0.009, 10.528, -9.311], [2.11, 8.944, -9.288], [-2.093, 8.946, -9.284], [0.005, 5.883, -7.27], [0.006, 11.871, -7.24], [2.066, 7.279, -7.279], [-2.056, 7.279, -7.278], [0.0, 10.478, -5.193], [-2.077, 8.88, -5.193], [0.0, 4.557, -5.193], [-2.077, 2.96, -5.193], [-4.154, 5.92, -3.116], [-2.077, 7.283, -3.116], [0.0, 5.92, -3.116], [2.077, 7.283, -3.116], [0.0, 10.478, -1.038], [-2.077, 8.88, -1.038], [0.0, 4.557, -1.038], [-2.077, 2.96, -1.038], [-4.154, 5.92, 1.038], [-2.077, 7.283, 1.038], [0.0, 5.92, 1.038], [2.077, 7.283, 1.038], [0.0, 10.478, 3.116], [-2.077, 8.88, 3.116], [0.0, 4.557, 3.116], [-2.077, 2.96, 3.116], [-4.154, 5.92, 5.193], [-2.077, 7.283, 5.193], [0.0, 5.92, 5.193], [2.077, 7.283, 5.193], [-0.003, 4.457, 7.164], [0.008, 10.523, 7.264], [-2.013, 8.856, 7.305], [2.02, 8.83, 7.35], [0.073, 5.868, 9.102], [-0.015, 11.852, 9.378], [-2.04, 7.297, 9.397], [2.078, 7.37, 9.528], [-2.172, 8.895, 11.135], [0.123, 7.524, 11.204], [0.035, 4.527, 11.306], [0.014, 10.287, 11.288], [-1.994, 4.352, 12.952], [0.101, 2.754, 13.083], [2.138, 4.461, 13.16], [0.1, 11.89, 13.192], [2.157, 7.384, 13.23], [-1.981, 7.393, 13.203], [0.065, 5.976, 13.266], [0.099, 8.806, 13.429], [-2.017, 5.817, 15.2], [2.111, 8.928, 15.311], [0.072, 1.484, 15.302], [0.063, 4.405, 15.296], [-1.992, 8.916, 15.311], [2.134, 5.887, 15.339], [0.058, 10.388, 15.366], [0.05, 7.362, 15.429], [2.134, 4.432, 17.468], [-1.999, 4.462, 17.445], [0.058, 2.928, 17.479], [0.079, 8.882, 17.504], [0.083, 5.925, 17.527], [0.055, 11.877, 17.498], [2.142, 7.413, 17.454], [-2.01, 7.395, 17.443], [0.066, 1.489, 19.635], [0.066, 7.407, 19.641], [2.14, 5.916, 19.57], [-2.015, 5.912, 19.583], [2.139, 8.904, 19.568], [-2.01, 8.891, 19.59], [0.066, 4.44, 19.632], [0.064, 10.372, 19.631], [2.146, 4.456, 21.706], [-2.008, 4.441, 21.71], [0.074, 2.947, 21.804], [0.066, 8.871, 21.802], [0.064, 5.946, 21.82], [0.079, 11.868, 21.826], [2.147, 7.398, 21.749], [-2.008, 7.402, 21.75]]}}, {"contact_face": "(100)", "contact_strains_percent": [4.2, -1.0], "area_angstrom2": 73.8, "formula": "Al19As39Cu32Ga20In18Ti22", "electron_barrier_eV": -0.24, "hole_barrier_eV": 0.76, "interface_energy_J_per_m2": 0.92, "rough_electron_barriers_at_the_semiconductors_upper_and_lower_faces_from_the_field_in_its_middle_eV": [-0.08, -0.4], "k_mesh": [4, 2, 1], "largest_force_eV_per_angstrom": 0.089, "relaxation_settled": true, "thickest_mixed_layer_angstrom": 1.9, "contact_atoms": 73, "contact_atoms_over_3.6_angstrom_from_the_semiconductors": 43, "structure_from_the_learned_potential": {"lattice_angstrom": [[0.0, 5.92, 0.0], [-12.462, 0.0, 0.0], [3.333, -0.186, 40.396]], "species": ["Ti", "Ti", "Al", "Al", "Ti", "Ti", "Al", "Al", "Cu", "Cu", "Cu", "Cu", "Cu", "Cu", "Cu", "Cu", "Al", "Al", "Al", "Ti", "Ga", "Ti", "Ti", "Ti", "As", "Ga", "As", "Ga", "As", "Ti", "Ti", "As", "As", "As", "In", "In", "In", "Ga", "Ga", "Ga", "As", "As", "As", "As", "In", "As", "In", "As", "In", "Ga", "As", "Ga", "As", "Ga", "As", "As", "In", "As", "In", "As", "In", "Ga", "As", "Ga", "As", "Ga", "As", "As", "In", "As", "In", "As", "In", "Ga", "As", "Ga", "As", "Ga", "As", "As", "As", "As", "In", "In", "In", "Ga", "Ga", "As", "Ga", "As", "As", "As", "In", "As", "In", "In", "As", "Ga", "Ga", "As", "As", "As", "Ti", "Ti", "Al", "Ti", "Al", "Ti", "Al", "Al", "Cu", "Cu", "Cu", "Cu", "Cu", "Cu", "Cu", "Cu", "Al", "Al", "Al", "Ti", "Ti", "Ti", "Ti", "Al", "Cu", "Cu", "Cu", "Cu", "Cu", "Cu", "Cu", "Cu", "Ti", "Al", "Ti", "Al", "Ti", "Al", "Ti", "Al", "Cu", "Cu", "Cu", "Cu", "Cu", "Cu", "Cu", "Cu"], "cartesian_positions_angstrom": [[-1.377, 3.491, -16.422], [-10.704, 0.56, -16.382], [-10.7, 3.503, -16.394], [-1.38, 0.532, -16.4], [-7.586, 3.514, -16.33], [-4.475, 0.496, -16.338], [-7.59, 0.524, -16.342], [-4.499, 3.518, -16.352], [-12.261, 4.969, -15.044], [-2.937, 2.031, -15.019], [-9.161, 2.043, -14.976], [-6.017, 1.996, -14.964], [-12.272, 2.05, -14.946], [-9.205, 5.015, -14.913], [-2.864, 4.893, -14.878], [-6.063, 4.977, -14.808], [-1.254, 3.513, -13.484], [-10.871, 0.567, -13.456], [-7.587, 3.548, -13.436], [-1.376, 0.566, -13.451], [-4.434, 0.374, -13.406], [-10.728, 3.517, -13.393], [-7.674, 0.608, -13.348], [-4.426, 3.429, -13.337], [-6.081, 2.042, -11.86], [-12.414, 5.069, -11.776], [-2.576, 2.172, -11.795], [-9.09, 4.993, -11.725], [-9.526, 1.954, -11.776], [-2.877, 4.946, -11.609], [-6.07, 4.969, -11.508], [-4.246, 4.768, -9.422], [-8.204, 4.653, -9.379], [-12.381, 4.442, -9.359], [-10.221, 2.869, -9.331], [-6.198, 2.888, -9.303], [-2.128, 3.002, -9.277], [-12.451, 5.865, -7.304], [-8.323, 5.912, -7.239], [-4.159, 5.921, -7.237], [-2.08, 1.335, -7.295], [-10.383, 1.314, -7.267], [-6.237, 1.34, -7.251], [-8.308, 4.557, -5.193], [-10.385, 2.96, -5.193], [-4.154, 4.557, -5.193], [-6.231, 2.96, -5.193], [-12.462, 4.557, -5.193], [-2.077, 2.96, -5.193], [-8.308, 0.0, -3.116], [-10.385, 1.363, -3.116], [-4.154, 0.0, -3.116], [-6.231, 1.363, -3.116], [-12.462, 0.0, -3.116], [-2.077, 1.363, -3.116], [-8.308, 4.557, -1.038], [-10.385, 2.96, -1.038], [-4.154, 4.557, -1.038], [-6.231, 2.96, -1.038], [-12.462, 4.557, -1.038], [-2.077, 2.96, -1.038], [-8.308, 0.0, 1.038], [-10.385, 1.363, 1.038], [-4.154, 0.0, 1.038], [-6.231, 1.363, 1.038], [-12.462, 0.0, 1.038], [-2.077, 1.363, 1.038], [-8.308, 4.557, 3.116], [-10.385, 2.96, 3.116], [-4.154, 4.557, 3.116], [-6.231, 2.96, 3.116], [-12.462, 4.557, 3.116], [-2.077, 2.96, 3.116], [-8.308, 0.0, 5.193], [-10.385, 1.363, 5.193], [-4.154, 0.0, 5.193], [-6.231, 1.363, 5.193], [-12.462, 0.0, 5.193], [-2.077, 1.363, 5.193], [-8.279, 4.538, 7.239], [-0.04, 4.539, 7.26], [-4.149, 4.579, 7.32], [-10.399, 2.992, 7.24], [-6.189, 2.96, 7.264], [-2.113, 2.931, 7.286], [-8.271, 5.983, 9.235], [-0.023, 5.889, 9.335], [-10.398, 1.278, 9.244], [-4.175, 5.885, 9.466], [-6.201, 1.41, 9.39], [-2.106, 1.333, 9.393], [-8.323, 4.579, 11.225], [-10.318, 2.894, 11.219], [-12.455, 4.391, 11.32], [-2.256, 3.066, 11.339], [-6.129, 3.11, 11.394], [-4.167, 4.808, 11.72], [-9.074, 5.148, 13.461], [-11.971, 4.982, 13.618], [-9.386, 2.078, 13.607], [-2.446, 1.892, 13.77], [-5.944, 1.864, 13.823], [-4.19, 0.299, 14.888], [-7.57, 3.345, 15.159], [-4.216, 3.308, 15.209], [-10.512, 0.439, 15.289], [-1.053, 0.383, 15.28], [-1.091, 3.405, 15.31], [-7.386, 0.29, 15.293], [-10.653, 3.352, 15.353], [-5.753, 4.809, 16.585], [-2.75, 4.883, 16.625], [-5.738, 1.803, 16.698], [-12.094, 1.837, 16.796], [-2.782, 1.771, 16.758], [-9.016, 4.776, 16.82], [-8.889, 1.823, 16.836], [-12.016, 4.84, 16.918], [-7.317, 3.323, 18.143], [-4.282, 0.327, 18.16], [-1.209, 3.322, 18.19], [-7.328, 0.327, 18.158], [-4.26, 3.327, 18.149], [-1.2, 0.346, 18.2], [-10.489, 3.287, 18.242], [-10.483, 0.378, 18.255], [-8.871, 1.827, 19.64], [-5.798, 4.78, 19.65], [-2.746, 1.831, 19.643], [-12.074, 4.791, 19.665], [-12.098, 1.832, 19.649], [-8.902, 4.791, 19.642], [-5.799, 1.835, 19.631], [-2.74, 4.787, 19.662], [-1.178, 3.305, 21.108], [-10.49, 3.307, 21.098], [-10.491, 0.361, 21.103], [-7.351, 0.353, 21.101], [-7.354, 3.313, 21.099], [-4.263, 3.305, 21.12], [-4.269, 0.354, 21.117], [-1.175, 0.355, 21.108], [-8.921, 4.801, 22.55], [-5.795, 1.842, 22.582], [-2.714, 4.794, 22.561], [-12.091, 1.82, 22.566], [-12.072, 4.789, 22.527], [-8.923, 1.831, 22.556], [-5.807, 4.794, 22.58], [-2.707, 1.817, 22.603]]}, "structure_relaxed_in_r2scan": {"lattice_angstrom": [[0.0, 5.92, 0.0], [-12.462, 0.0, 0.0], [3.338, -0.184, 40.357]], "species": ["Ti", "Ti", "Al", "Al", "Ti", "Ti", "Al", "Al", "Cu", "Cu", "Cu", "Cu", "Cu", "Cu", "Cu", "Cu", "Al", "Al", "Al", "Ti", "Ga", "Ti", "Ti", "Ti", "As", "Ga", "As", "Ga", "As", "Ti", "Ti", "As", "As", "As", "In", "In", "In", "Ga", "Ga", "Ga", "As", "As", "As", "As", "In", "As", "In", "As", "In", "Ga", "As", "Ga", "As", "Ga", "As", "As", "In", "As", "In", "As", "In", "Ga", "As", "Ga", "As", "Ga", "As", "As", "In", "As", "In", "As", "In", "Ga", "As", "Ga", "As", "Ga", "As", "As", "As", "As", "In", "In", "In", "Ga", "Ga", "As", "Ga", "As", "As", "As", "In", "As", "In", "In", "As", "Ga", "Ga", "As", "As", "As", "Ti", "Ti", "Al", "Ti", "Al", "Ti", "Al", "Al", "Cu", "Cu", "Cu", "Cu", "Cu", "Cu", "Cu", "Cu", "Al", "Al", "Al", "Ti", "Ti", "Ti", "Ti", "Al", "Cu", "Cu", "Cu", "Cu", "Cu", "Cu", "Cu", "Cu", "Ti", "Al", "Ti", "Al", "Ti", "Al", "Ti", "Al", "Cu", "Cu", "Cu", "Cu", "Cu", "Cu", "Cu", "Cu"], "cartesian_positions_angstrom": [[-1.373, 3.474, -16.408], [-10.714, 0.558, -16.36], [-10.708, 3.503, -16.384], [-1.372, 0.531, -16.386], [-7.582, 3.511, -16.307], [-4.472, 0.488, -16.341], [-7.592, 0.522, -16.322], [-4.503, 3.517, -16.337], [-12.278, 4.964, -15.031], [-2.941, 2.02, -15.035], [-9.165, 2.042, -14.968], [-6.009, 1.97, -14.958], [-12.265, 2.054, -14.93], [-9.208, 5.009, -14.898], [-2.84, 4.905, -14.87], [-6.05, 4.99, -14.789], [-1.269, 3.516, -13.486], [-10.884, 0.56, -13.461], [-7.55, 3.55, -13.468], [-1.389, 0.618, -13.441], [-4.41, 0.378, -13.47], [-10.726, 3.476, -13.396], [-7.703, 0.615, -13.33], [-4.374, 3.405, -13.346], [-6.079, 2.067, -11.904], [-12.412, 5.076, -11.81], [-2.563, 2.162, -11.78], [-9.106, 4.944, -11.708], [-9.543, 1.927, -11.75], [-2.906, 5.024, -11.628], [-5.951, 4.949, -11.572], [-4.234, 4.729, -9.406], [-8.247, 4.614, -9.339], [-12.397, 4.46, -9.368], [-10.266, 2.862, -9.326], [-6.209, 2.884, -9.323], [-2.127, 2.993, -9.288], [-12.461, 5.862, -7.314], [-8.326, 5.916, -7.252], [-4.172, 5.918, -7.258], [-2.085, 1.335, -7.283], [-10.398, 1.316, -7.244], [-6.242, 1.349, -7.243], [-8.308, 4.557, -5.193], [-10.385, 2.96, -5.193], [-4.154, 4.557, -5.193], [-6.231, 2.96, -5.193], [-12.462, 4.557, -5.193], [-2.077, 2.96, -5.193], [-8.308, 0.0, -3.116], [-10.385, 1.363, -3.116], [-4.154, 0.0, -3.116], [-6.231, 1.363, -3.116], [-12.462, 0.0, -3.116], [-2.077, 1.363, -3.116], [-8.308, 4.557, -1.038], [-10.385, 2.96, -1.038], [-4.154, 4.557, -1.038], [-6.231, 2.96, -1.038], [-12.462, 4.557, -1.038], [-2.077, 2.96, -1.038], [-8.308, 0.0, 1.038], [-10.385, 1.363, 1.038], [-4.154, 0.0, 1.038], [-6.231, 1.363, 1.038], [-12.462, 0.0, 1.038], [-2.077, 1.363, 1.038], [-8.308, 4.557, 3.116], [-10.385, 2.96, 3.116], [-4.154, 4.557, 3.116], [-6.231, 2.96, 3.116], [-12.462, 4.557, 3.116], [-2.077, 2.96, 3.116], [-8.308, 0.0, 5.193], [-10.385, 1.363, 5.193], [-4.154, 0.0, 5.193], [-6.231, 1.363, 5.193], [-12.462, 0.0, 5.193], [-2.077, 1.363, 5.193], [-8.28, 4.549, 7.232], [-0.044, 4.554, 7.253], [-4.153, 4.59, 7.309], [-10.402, 3.004, 7.248], [-6.193, 2.958, 7.283], [-2.113, 2.934, 7.304], [-8.275, 5.978, 9.246], [-0.031, 5.89, 9.34], [-10.404, 1.274, 9.217], [-4.179, 5.873, 9.477], [-6.205, 1.407, 9.408], [-2.113, 1.345, 9.412], [-8.333, 4.564, 11.222], [-10.333, 2.875, 11.215], [-12.441, 4.415, 11.326], [-2.246, 3.095, 11.378], [-6.132, 3.118, 11.442], [-4.172, 4.823, 11.727], [-9.063, 5.142, 13.488], [-11.97, 4.984, 13.655], [-9.41, 2.057, 13.6], [-2.435, 1.87, 13.785], [-5.955, 1.863, 13.869], [-4.184, 0.295, 14.91], [-7.607, 3.356, 15.162], [-4.219, 3.288, 15.23], [-10.506, 0.474, 15.338], [-1.05, 0.375, 15.283], [-1.082, 3.404, 15.25], [-7.373, 0.299, 15.317], [-10.65, 3.354, 15.358], [-5.745, 4.797, 16.558], [-2.75, 4.878, 16.596], [-5.743, 1.828, 16.72], [-12.122, 1.843, 16.768], [-2.786, 1.775, 16.76], [-9.022, 4.769, 16.839], [-8.85, 1.824, 16.831], [-12.025, 4.826, 16.919], [-7.304, 3.324, 18.134], [-4.278, 0.324, 18.137], [-1.215, 3.318, 18.173], [-7.326, 0.309, 18.164], [-4.246, 3.35, 18.172], [-1.197, 0.352, 18.192], [-10.494, 3.257, 18.223], [-10.491, 0.376, 18.249], [-8.869, 1.822, 19.614], [-5.794, 4.785, 19.646], [-2.742, 1.829, 19.621], [-12.074, 4.787, 19.639], [-12.105, 1.829, 19.643], [-8.914, 4.781, 19.637], [-5.788, 1.826, 19.602], [-2.72, 4.797, 19.661], [-1.169, 3.31, 21.097], [-10.492, 3.302, 21.077], [-10.494, 0.36, 21.096], [-7.343, 0.352, 21.086], [-7.353, 3.305, 21.068], [-4.257, 3.297, 21.11], [-4.258, 0.347, 21.085], [-1.174, 0.354, 21.099], [-8.916, 4.799, 22.526], [-5.789, 1.837, 22.578], [-2.726, 4.794, 22.555], [-12.095, 1.821, 22.553], [-12.055, 4.782, 22.509], [-8.914, 1.825, 22.528], [-5.805, 4.794, 22.566], [-2.705, 1.816, 22.595]]}}, {"contact_face": "(110)", "contact_strains_percent": [-1.0, -1.8], "area_angstrom2": 73.8, "formula": "Al21As36Cu42Ga18In18Ti22", "electron_barrier_eV": -0.39, "hole_barrier_eV": 0.91, "interface_energy_J_per_m2": 0.95, "rough_electron_barriers_at_the_semiconductors_upper_and_lower_faces_from_the_field_in_its_middle_eV": [-0.31, -0.47], "k_mesh": [4, 4, 1], "largest_force_eV_per_angstrom": 0.077, "relaxation_settled": true, "thickest_mixed_layer_angstrom": 0.5, "contact_atoms": 85, "contact_atoms_over_3.6_angstrom_from_the_semiconductors": 60, "structure_from_the_learned_potential": {"lattice_angstrom": [[4.154, 5.92, 0.0], [-8.308, 5.92, 0.0], [0.777, 1.001, 40.228]], "species": ["Ti", "Cu", "Al", "Cu", "Cu", "Al", "Al", "Ti", "Cu", "Ti", "Cu", "Cu", "Cu", "Al", "Cu", "Cu", "Al", "Al", "Ti", "Cu", "Cu", "Ti", "Ti", "Cu", "As", "Ga", "Ga", "Ga", "As", "As", "Ti", "As", "As", "As", "In", "In", "In", "Ga", "Ga", "Ga", "As", "As", "As", "As", "In", "As", "In", "As", "In", "Ga", "As", "Ga", "As", "Ga", "As", "As", "In", "As", "In", "As", "In", "Ga", "As", "Ga", "As", "Ga", "As", "As", "In", "As", "In", "As", "In", "Ga", "As", "Ga", "As", "Ga", "As", "As", "As", "As", "In", "In", "In", "Ga", "As", "Ga", "As", "As", "Ga", "In", "As", "In", "As", "In", "As", "Cu", "Ti", "Cu", "Ti", "Al", "Cu", "Al", "Ti", "Cu", "Cu", "Cu", "Al", "Cu", "Cu", "Ti", "Cu", "Ti", "Al", "Al", "Cu", "Cu", "Al", "Cu", "Ti", "Ti", "Ti", "Ti", "Cu", "Cu", "Cu", "Cu", "Cu", "Cu", "Al", "Al", "Al", "Ti", "Ti", "Ti", "Cu", "Cu", "Cu", "Cu", "Cu", "Cu", "Al", "Al", "Al", "Ti", "Ti", "Ti", "Cu", "Cu", "Cu", "Cu", "Cu", "Cu", "Al", "Al", "Al"], "cartesian_positions_angstrom": [[1.663, 5.046, -15.925], [-5.93, 4.595, -15.916], [-7.974, 6.053, -15.853], [-3.084, 5.544, -15.874], [-4.51, 9.561, -15.898], [-2.433, 8.052, -15.833], [-1.074, 4.044, -15.829], [-3.824, 3.058, -15.842], [-0.438, 6.479, -15.781], [-5.103, 7.1, -15.775], [0.979, 2.543, -15.707], [-1.693, 1.598, -15.656], [2.996, 5.498, -13.92], [-4.558, 5.067, -13.878], [0.323, 4.586, -13.828], [-6.619, 6.443, -13.825], [-5.901, 9.027, -13.7], [0.932, 6.994, -13.667], [-3.209, 9.857, -13.686], [-2.471, 3.585, -13.726], [-0.859, 8.642, -13.665], [-1.902, 6.235, -13.6], [-0.32, 2.106, -13.438], [-4.419, 7.27, -12.744], [-2.377, 8.228, -11.886], [-4.383, 11.402, -11.708], [-0.633, 5.003, -11.69], [-3.276, 5.234, -11.624], [2.246, 7.38, -11.563], [-6.581, 7.491, -11.554], [-5.969, 4.914, -11.438], [-4.18, 4.578, -9.386], [-0.014, 4.525, -9.364], [-4.046, 10.565, -9.342], [-6.172, 8.952, -9.389], [-2.108, 8.746, -9.299], [-2.071, 2.885, -9.315], [0.016, 5.876, -7.274], [-4.199, 5.925, -7.243], [-4.125, 11.876, -7.226], [-6.216, 7.33, -7.316], [-2.069, 7.213, -7.261], [2.065, 7.24, -7.256], [-4.154, 4.557, -5.193], [-2.077, 8.88, -5.193], [-4.154, 10.478, -5.193], [-6.231, 8.88, -5.193], [0.0, 4.557, -5.193], [-2.077, 2.96, -5.193], [-4.154, 5.92, -3.116], [-2.077, 7.283, -3.116], [-8.308, 5.92, -3.116], [-6.231, 7.283, -3.116], [0.0, 5.92, -3.116], [2.077, 7.283, -3.116], [-4.154, 4.557, -1.038], [-2.077, 8.88, -1.038], [-4.154, 10.478, -1.038], [-6.231, 8.88, -1.038], [0.0, 4.557, -1.038], [-2.077, 2.96, -1.038], [-4.154, 5.92, 1.038], [-2.077, 7.283, 1.038], [-8.308, 5.92, 1.038], [-6.231, 7.283, 1.038], [0.0, 5.92, 1.038], [2.077, 7.283, 1.038], [-4.154, 4.557, 3.116], [-2.077, 8.88, 3.116], [-4.154, 10.478, 3.116], [-6.231, 8.88, 3.116], [0.0, 4.557, 3.116], [-2.077, 2.96, 3.116], [-4.154, 5.92, 5.193], [-2.077, 7.283, 5.193], [-8.308, 5.92, 5.193], [-6.231, 7.283, 5.193], [0.0, 5.92, 5.193], [2.077, 7.283, 5.193], [-4.158, 10.418, 7.219], [-4.131, 4.556, 7.29], [-0.02, 4.588, 7.354], [-6.275, 8.916, 7.223], [-2.051, 8.9, 7.227], [-2.067, 2.966, 7.253], [-4.148, 11.76, 9.242], [-6.238, 7.234, 9.236], [-4.158, 5.928, 9.343], [2.085, 7.206, 9.299], [-2.097, 7.327, 9.328], [-0.053, 5.942, 9.454], [-1.293, 2.408, 11.46], [-3.986, 10.667, 11.521], [-1.996, 8.595, 11.578], [-4.341, 4.868, 11.602], [-6.626, 8.105, 11.605], [-0.278, 5.331, 11.899], [-2.29, 4.4, 12.923], [-6.428, 5.102, 13.365], [-0.35, 0.564, 13.575], [0.159, 3.28, 13.674], [-5.16, 9.921, 13.686], [1.293, 5.608, 13.734], [-3.758, 6.173, 13.755], [-1.0, 6.791, 13.823], [-0.336, 9.335, 13.809], [-2.997, 8.508, 13.957], [-5.882, 7.569, 13.955], [-2.386, 2.094, 13.96], [-3.636, 10.513, 15.633], [-5.211, 5.57, 15.719], [-2.978, 4.175, 15.757], [1.723, 3.542, 15.792], [2.518, 6.027, 15.859], [-7.278, 7.038, 15.856], [-0.272, 5.094, 15.894], [0.415, 7.574, 15.99], [-2.351, 6.637, 15.967], [-1.625, 9.048, 15.928], [-0.971, 2.622, 15.999], [-4.451, 8.062, 15.952], [0.437, 3.157, 18.016], [-0.964, 7.062, 18.044], [-6.538, 5.076, 17.924], [-5.853, 7.534, 18.029], [1.134, 5.622, 18.009], [-4.377, 3.624, 17.972], [-3.047, 8.521, 18.049], [-0.294, 0.692, 18.012], [-1.706, 4.586, 17.984], [-2.348, 2.144, 18.062], [-3.776, 6.069, 17.98], [-5.122, 10.029, 17.96], [-3.044, 4.109, 20.137], [-4.464, 8.065, 20.131], [2.506, 6.068, 20.132], [-0.943, 2.626, 20.169], [-2.374, 6.59, 20.137], [-3.717, 10.514, 20.105], [1.758, 3.617, 20.167], [0.425, 7.553, 20.174], [-5.148, 5.581, 20.081], [-1.65, 9.042, 20.124], [-7.202, 7.066, 20.147], [-0.303, 5.098, 20.122], [-6.508, 5.086, 22.225], [0.4, 3.113, 22.328], [-0.97, 7.09, 22.272], [-4.419, 3.63, 22.252], [-5.783, 7.561, 22.316], [1.072, 5.582, 22.202], [-1.677, 4.626, 22.264], [-3.071, 8.543, 22.24], [-0.276, 0.64, 22.246], [-5.149, 10.012, 22.274], [-2.347, 2.136, 22.313], [-3.741, 6.089, 22.243]]}, "structure_relaxed_in_r2scan": {"lattice_angstrom": [[4.154, 5.92, 0.0], [-8.308, 5.92, 0.0], [0.768, 0.993, 40.273]], "species": ["Ti", "Cu", "Al", "Cu", "Cu", "Al", "Al", "Ti", "Cu", "Ti", "Cu", "Cu", "Cu", "Al", "Cu", "Cu", "Al", "Al", "Ti", "Cu", "Cu", "Ti", "Ti", "Cu", "As", "Ga", "Ga", "Ga", "As", "As", "Ti", "As", "As", "As", "In", "In", "In", "Ga", "Ga", "Ga", "As", "As", "As", "As", "In", "As", "In", "As", "In", "Ga", "As", "Ga", "As", "Ga", "As", "As", "In", "As", "In", "As", "In", "Ga", "As", "Ga", "As", "Ga", "As", "As", "In", "As", "In", "As", "In", "Ga", "As", "Ga", "As", "Ga", "As", "As", "As", "As", "In", "In", "In", "Ga", "As", "Ga", "As", "As", "Ga", "In", "As", "In", "As", "In", "As", "Cu", "Ti", "Cu", "Ti", "Al", "Cu", "Al", "Ti", "Cu", "Cu", "Cu", "Al", "Cu", "Cu", "Ti", "Cu", "Ti", "Al", "Al", "Cu", "Cu", "Al", "Cu", "Ti", "Ti", "Ti", "Ti", "Cu", "Cu", "Cu", "Cu", "Cu", "Cu", "Al", "Al", "Al", "Ti", "Ti", "Ti", "Cu", "Cu", "Cu", "Cu", "Cu", "Cu", "Al", "Al", "Al", "Ti", "Ti", "Ti", "Cu", "Cu", "Cu", "Cu", "Cu", "Cu", "Al", "Al", "Al"], "cartesian_positions_angstrom": [[1.679, 5.072, -15.906], [-5.938, 4.626, -15.931], [-7.975, 6.066, -15.889], [-3.069, 5.558, -15.893], [-4.495, 9.573, -15.911], [-2.42, 8.076, -15.849], [-1.065, 4.062, -15.829], [-3.823, 3.085, -15.844], [-0.431, 6.492, -15.796], [-5.09, 7.126, -15.781], [0.976, 2.551, -15.716], [-1.681, 1.625, -15.667], [3.044, 5.524, -13.906], [-4.588, 5.093, -13.899], [0.307, 4.597, -13.811], [-6.652, 6.455, -13.871], [-5.909, 9.046, -13.7], [0.948, 7.018, -13.685], [-3.213, 9.856, -13.661], [-2.472, 3.626, -13.728], [-0.853, 8.662, -13.648], [-1.908, 6.25, -13.614], [-0.319, 2.127, -13.436], [-4.423, 7.278, -12.731], [-2.368, 8.203, -11.878], [-4.364, 11.396, -11.671], [-0.612, 5.134, -11.674], [-3.324, 5.152, -11.682], [2.242, 7.329, -11.559], [-6.574, 7.502, -11.564], [-5.985, 4.962, -11.424], [-4.156, 4.551, -9.368], [-0.019, 4.533, -9.348], [-4.079, 10.515, -9.291], [-6.193, 8.925, -9.39], [-2.097, 8.755, -9.287], [-2.064, 2.875, -9.345], [0.007, 5.886, -7.284], [-4.2, 5.904, -7.268], [-4.127, 11.858, -7.24], [-6.228, 7.318, -7.297], [-2.08, 7.21, -7.242], [2.071, 7.244, -7.251], [-4.154, 4.557, -5.193], [-2.077, 8.88, -5.193], [-4.154, 10.478, -5.193], [-6.231, 8.88, -5.193], [0.0, 4.557, -5.193], [-2.077, 2.96, -5.193], [-4.154, 5.92, -3.116], [-2.077, 7.283, -3.116], [-8.308, 5.92, -3.116], [-6.231, 7.283, -3.116], [0.0, 5.92, -3.116], [2.077, 7.283, -3.116], [-4.154, 4.557, -1.038], [-2.077, 8.88, -1.038], [-4.154, 10.478, -1.038], [-6.231, 8.88, -1.038], [0.0, 4.557, -1.038], [-2.077, 2.96, -1.038], [-4.154, 5.92, 1.038], [-2.077, 7.283, 1.038], [-8.308, 5.92, 1.038], [-6.231, 7.283, 1.038], [0.0, 5.92, 1.038], [2.077, 7.283, 1.038], [-4.154, 4.557, 3.116], [-2.077, 8.88, 3.116], [-4.154, 10.478, 3.116], [-6.231, 8.88, 3.116], [0.0, 4.557, 3.116], [-2.077, 2.96, 3.116], [-4.154, 5.92, 5.193], [-2.077, 7.283, 5.193], [-8.308, 5.92, 5.193], [-6.231, 7.283, 5.193], [0.0, 5.92, 5.193], [2.077, 7.283, 5.193], [-4.154, 10.419, 7.196], [-4.133, 4.559, 7.263], [-0.019, 4.599, 7.329], [-6.277, 8.916, 7.242], [-2.048, 8.892, 7.249], [-2.063, 2.964, 7.27], [-4.14, 11.739, 9.259], [-6.252, 7.236, 9.226], [-4.178, 5.921, 9.346], [2.088, 7.188, 9.282], [-2.102, 7.306, 9.312], [-0.059, 5.931, 9.474], [-1.281, 2.4, 11.44], [-3.97, 10.572, 11.475], [-1.94, 8.574, 11.565], [-4.355, 4.843, 11.561], [-6.63, 8.163, 11.587], [-0.276, 5.322, 11.911], [-2.321, 4.382, 12.847], [-6.442, 5.119, 13.36], [-0.337, 0.603, 13.651], [0.147, 3.306, 13.646], [-5.173, 9.952, 13.671], [1.278, 5.629, 13.768], [-3.776, 6.156, 13.727], [-1.057, 6.778, 13.818], [-0.357, 9.338, 13.831], [-2.996, 8.515, 13.923], [-5.887, 7.584, 13.926], [-2.397, 2.104, 13.943], [-3.639, 10.528, 15.605], [-5.217, 5.563, 15.71], [-2.939, 4.212, 15.715], [1.727, 3.547, 15.781], [2.51, 6.043, 15.872], [-7.264, 7.047, 15.852], [-0.262, 5.104, 15.911], [0.396, 7.602, 15.964], [-2.33, 6.651, 15.988], [-1.633, 9.059, 15.925], [-0.953, 2.62, 15.973], [-4.435, 8.055, 15.916], [0.44, 3.162, 18.033], [-0.96, 7.066, 18.067], [-6.533, 5.087, 17.947], [-5.843, 7.547, 18.008], [1.137, 5.626, 18.021], [-4.373, 3.628, 17.962], [-3.043, 8.524, 18.028], [-0.293, 0.702, 18.021], [-1.706, 4.585, 18.008], [-2.346, 2.152, 18.037], [-3.773, 6.066, 17.982], [-5.113, 10.036, 17.95], [-3.05, 4.108, 20.167], [-4.452, 8.071, 20.123], [2.503, 6.065, 20.151], [-0.96, 2.626, 20.155], [-2.382, 6.582, 20.15], [-3.726, 10.513, 20.12], [1.775, 3.618, 20.176], [0.445, 7.555, 20.174], [-5.137, 5.589, 20.104], [-1.647, 9.043, 20.127], [-7.199, 7.071, 20.153], [-0.297, 5.096, 20.149], [-6.518, 5.092, 22.231], [0.398, 3.118, 22.33], [-0.96, 7.094, 22.276], [-4.427, 3.647, 22.286], [-5.779, 7.572, 22.324], [1.083, 5.586, 22.249], [-1.677, 4.632, 22.295], [-3.072, 8.548, 22.254], [-0.287, 0.638, 22.269], [-5.147, 10.014, 22.305], [-2.345, 2.146, 22.331], [-3.741, 6.098, 22.273]]}}], "notes_on_the_results": {"notes": ["in cell 1 the two interfaces together are rich in the semiconductor's anions, as the search could choose among a face's endings and add atoms; a real contact with fewer to draw on could have another barrier", "at electron barriers under 0.17 eV the Fermi level is inside r²SCAN's own conduction band, whose electrons may hold the barrier up", "in 2 of its 3 cells the two crystals have mixed, so the interface isn't abrupt: the barrier there is that of the mixed layer found, and not of the contact's own crystal and face, and the interface energy includes the heat of that reaction, as far as this thin cell and short search let it go", "the search could add or remove atoms at the chemical potentials given, as if from a reservoir, and the interface energy includes what that gained; had the two crystals been their only source, with pure elements left over or the alloy's proportions shifted, the same cells would give 1.21 J/m², or less if those elements reacted in turn", "the calculated gap is 0.2 to 0.4 eV narrower than the measured one"]}, "run_times": ["structure search with the learned potential PET-MAD, 3 runs (104 to 157 atoms): 604 to 924 s each on 16 vCPUs (AMD EPYC, Intel Xeon).", "r²SCAN relaxation in our DFT code, 3 runs (104 to 157 atoms): 76 to 232 s each on 16 vCPUs (AMD EPYC, Intel Xeon).", "r²SCAN single point in our DFT code (104 atoms): 390 s on 16 vCPUs (AMD EPYC).", "r²SCAN single point in our DFT code (150 atoms): 129 s on 16 vCPUs (AMD EPYC).", "r²SCAN single point in our DFT code (157 atoms): 191 s on 60 vCPUs (AMD EPYC)."]}